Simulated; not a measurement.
{"formula": "EuTiO3", "space_group": "Pm-3m", "property": "relaxed structure and ground state", "method": {"name": "PBEsol", "program": "dft", "in_general": "The crystal is relaxed with density functional theory in a plane-wave PAW code, using PBEsol, a GGA functional, with spin. DFT starts from a learned potential's guess (PET-MAD or PET-OMat) where that lies near the starting structure, and from the starting structure too where the guess goes far. A few collinear magnetic orders are tried wherever a moment survives, and the relaxation keeps the starting symmetry unless such an order lowers it. All this is at 0 K, for perfectly ordered crystals, without zero-point energy, spin–orbit coupling, a Hubbard U or long-range dispersion forces.", "caveats": ["PBEsol puts Eu's filled 4f levels too high, which narrows the gap of a compound of divalent Eu or closes it, and its volume can be 10% too small.", "The ground state's runs didn't search the filling of the open d or f shell, so a state of lower energy, perhaps with a gap, may have been missed."]}, "notes": ["PBEsol puts Eu's filled 4f levels too high, which narrows the gap of a compound of divalent Eu or closes it, and its volume can be 10% too small."], "caution": "Some of these results are doubtful; see the notes after them.", "structure": {"cell": {"a": 3.877}, "sites": [["Eu", "1a", 0, 0, 0], ["Ti", "1b", 0.5, 0.5, 0.5], ["O", "3c", 0, 0.5, 0.5]], "relaxed_in": "PBEsol", "starting_structure": "a measured one from the Crystallography Open Database", "before_relaxation": {"space_group": "Pm-3m", "cell": {"a": 3.905}, "sites": [["Eu", "1a", 0, 0, 0], ["Ti", "1b", 0.5, 0.5, 0.5], ["O", "3c", 0, 0.5, 0.5]]}}, "values": {"volume_Å3_per_atom": 11.66, "density_g_per_cm3": 7.06, "formation_energy_eV_per_atom": -3.258, "band_gap_eV": 0.0, "magnetic_order": "antiferromagnetic", "net_spin_moment_μB_per_formula_unit": 0.0, "largest_atomic_spin_moment_μB": 6.6}, "measured": ["Measured at an unlisted temperature: a = 3.905 Å (Brous et al., Acta Crystallographica 6, 67, 1953; COD 2310755). The relaxed volume is 2.1% smaller."], "notes_on_the_results": {"notes": ["Relaxed EuTiO₃: space group Pm-3m, 5 atoms in the primitive cell, 11.66 Å³ per atom, 7.06 g/cm³", "Neighbours: Eu has 12 O at 2.74 Å [EuO₁₂ cuboctahedron]. Ti has 6 O at 1.94 Å [TiO₆ octahedron]. O has 2 Ti at 1.94 Å (180° apart) and 4 Eu at 2.74 Å. The shortest Eu–Ti distance is 3.36 Å, Eu–Eu 3.88 Å and Ti–Ti 3.88 Å.", "Formation energy: −3.258 eV per atom, from bcc Eu (space group Im-3m, antiferromagnetic in PBEsol), ω-Ti (space group P6/mmm; PBEsol puts this form 14 meV per atom lower than hcp Ti) and O₂ molecules.", "Magnetism: antiferromagnetic, with no net moment. Spins are opposed in all of the Eu–Eu pairs at 3.88 Å and in none at 5.48 Å. The spins form alternating (111) layers, 2.2 Å apart. The pairs that O bridges at over 140° are Eu–O–Eu at 5.48 Å (180°), all parallel. The moments within atomic spheres, whose radii are about 0.4 of each atom's shortest bond and so grow with it, are Eu ±6.60 μB.", "This is the lowest state found from 16 collinear starts. On the structure relaxed from parallel spins, rougher runs with fewer k-points give the states these energies in meV per Eu, by the share of Eu–Eu pairs that are opposed: this order (all at 3.88 Å and none at 5.48 Å), −5.2; parallel, 0; 1/3 at 3.88 Å and 2/3 at 5.48 Å, +5.1; 2/3 at 3.88 Å and 2/3 at 5.48 Å, +7.0. With the full k-points, and relaxed only where that promised a gain, this state lies 5.7 meV per Eu below parallel spins. This order promised next to none, so its structure is the one to which the parallel start relaxed.", "Band gap (PBEsol): none, as the valence and conduction bands overlap, by at least 0.06 eV. The density of states at the Fermi level, averaged over about 0.1 eV, is 0.53 per eV per atom. But PBEsol puts europium's filled 4f states too high, which often closes a gap. The electrons here nearly fill whole bands, so the real crystal may well be a semiconductor."], "on_the_method": {"caveats": ["The density of states at the Fermi level, averaged over about 0.1 eV, is 0.53 per eV per atom. But PBEsol puts europium's filled 4f states too high, which often closes a gap."]}}, "run_times": {"this_calculation": ["PBEsol single point, 26 runs (spin-polarised): from 3 s (5 atoms, 128 k-points) to 18 s (20 atoms, 108 k-points, light settings) on 4 vCPUs, summing to 2.8 min.", "PBEsol relaxation (5 atoms, 686 k-points, spin-polarised, 5 steps): 8 s on 4 vCPUs (Intel Xeon).", "PBEsol single point with band energies (10 atoms, 9×9×9 k-mesh, bands at 72 k-points, spin-polarised): 15 s on 4 vCPUs (Intel Xeon).", "Together these used 13 vCPU-minutes."]}}